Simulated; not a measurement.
{"formula": "K4NaZn3F12", "space_group": "Im-3m", "property": "band gap", "method": {"name": "HSE06, without phonons or spin–orbit coupling", "program": "dft", "known_error": "In our tests HSE06 and r²SCAN disagreed on which magnets are half-metals, as on Co₂MnSi and Co₂FeSi, and we have no test of one spin's gap against measurement."}, "notes": ["HSE06 exaggerates a metal's splitting of the spins, and can make a half-metal of one that really has no such gap, or no moments.", "The calculation keeps the crystal's symmetry, so it could miss a gap that needs orbitals or charges to order, or atoms to pair.", "The remaining notes are on the crystal's structure and ground state.", "Without a U, r²SCAN can turn an insulating oxide or halide with moments into a metal.", "r²SCAN can give a metal moments that are too large, or that the real one lacks, and can choose the wrong order."], "caution": "The crystal's structure or ground state is in some doubt; see the notes after the results.", "structure": {"cell": {"a": 8.16}, "sites": [["K", "8c", 0.25, 0.25, 0.25], ["Na", "2a", 0, 0, 0], ["Zn", "6b", 0, 0.5, 0.5], ["F", "12d", 0.25, 0, 0.5], ["F", "12e", 0.2682, 0, 0]], "relaxed_in": "r²SCAN", "starting_structure": "a calculated one from the Alexandria database"}, "values": {"band_gap_eV": 0.0, "gap_of_one_spin_eV": 7.73, "sizes_of_the_largest_moments_within_atomic_spheres_μB": {"Zn": 0.11}}, "ground_state": {"method": "r²SCAN", "program": "dft", "energy_above_hull_meV_per_atom": 0, "band_gap_eV": 0.0, "magnetic_order": "ferromagnetic", "kind_of_order_is_decided_in_this_method": false}, "notes_on_the_results": {"notes": ["It is a half-metal in HSE06: the majority spin has a gap of 7.73 eV, with the Fermi level about 0.7 eV above the gap's lower edge.", "In r²SCAN it is a half-metal too.", "The remaining notes are on the crystal's structure and ground state.", "The ground state's Fermi level lies about 0.2 eV below a gap of about 5.7 eV, with 1 hole between them for every 20 atoms. A functional without exact exchange, or a high symmetry, can spread out a carrier that the real crystal traps."]}, "run_times": {"this_property": ["HSE06 single point with band energies (20 atoms, 4×4×4 k-mesh, bands at 4 k-points, spin-polarised): 1.8 min on 16 vCPUs (Intel Xeon)."]}}